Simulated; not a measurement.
{"formula": "Zn0.25Mg0.75GeP2", "space_group": "I-42d", "property": "random alloy", "of": {"alloy": "Zn1-xMgxGeP2", "x": 0.75}, "method": {"name": "r²SCAN on a special quasirandom cell of 128 atoms, at 0 K and without the entropy of mixing; the gap is HSE06's without spin–orbit coupling, self-consistent on one k-point, plus what a dense mesh adds in the end members, and with degenerate band edges averaged", "program": "The DFT code, and icet 4.0 for the arrangement", "known_error": "In our tests on 14 alloys of tetrahedral semiconductors, the gap (with spin–orbit coupling, where that was calculated) was on average 0.2 eV narrower than the measured one (mostly at low temperature); outside the nitrides the bowing was on average 0.1 eV off, and usually too small; and six alloys' interaction parameters lay on average 0.03 eV from those fitted to phase diagrams, usually above."}, "notes": ["A point with no name holds a band edge of an end member, and in the alloy may lie on a valley's slope.", "The distances are means over each shared site's 4 nearest atoms.", "The formation energy is relative to hcp Mg, hcp Zn, diamond Ge and black P (measured enthalpies usually start from red P or else from white P, which lies higher).", "Coordinates of k are in the reciprocal axes of the conventional cell."], "caution": "Some of these results are doubtful; see the notes after them.", "values": {"band_gap_eV": 2.09, "band_gap_with_spin_orbit_eV": 2.08, "gap_type": null, "valence_top_at": "Γ", "conduction_bottom_at": "Γ", "gaps_to_the_conduction_edge_at_other_points_eV": {"near k = (0.14, 0, 1)": 2.12, "zone-boundary point k = (0.5, 0.5, 0)": 2.32}, "bowing_at_this_x_eV": 0.0, "end_members_gaps_in_this_structure_eV": {"ZnGeP2": 1.89, "MgGeP2": 2.11}, "mixing_energy_meV_per_atom": 8.7, "interaction_parameter_eV_per_shared_site": 0.185, "formation_energy_eV_per_atom": -0.365, "density_g_per_cm3": 3.26, "volume_Å3_per_atom": 21.51, "volume_above_vegards_law_percent": 0.0, "mean_nearest_neighbour_distances_Å": {"Zn–P": 2.41, "Mg–P": 2.52}}, "structure": {"cell": {"a": 5.672, "c": 10.698}, "sites": [[{"Zn": 0.25, "Mg": 0.75}, "4a", 0, 0, 0], ["Ge", "4b", 0, 0, 0.5], ["P", "8d", 0.2738, 0.25, 0.125]], "relaxed_in": "r²SCAN", "starting_structure": "one between the relaxed ZnGeP2 and MgGeP2, both begun in the structure of ZnGeP2, which is a measured one from the Crystallography Open Database"}, "ground_state": {"method": "r²SCAN", "program": "dft", "energy_above_hull_meV_per_atom": 12}, "notes_on_the_results": {"notes": ["The direct and indirect gaps are too close to tell which is the smaller.", "The bowing is of the gap at Γ, which is 2.04 eV in ZnGeP2 and 2.11 in MgGeP2.", "Among measured and predicted phases the hull is of MgP4 (P2_1/c), ZnGeP2 (I-42d), Mg3P2 (Ia-3) and Ge, and lies 3 meV per atom below the end members in this structure, from which the mixing energy is taken.", "The structure is the supercell's average, in ZnGeP2's symmetry, and the atoms lie up to 0.15 Å from its sites. A learned potential took the relaxation's first steps, and DFT finished it."]}, "run_times": {"this_property": ["r²SCAN single point, 2 runs (8 atoms): 4 s (75 k-points, spin-polarised) and 7 s (245 k-points) on 4 vCPUs.", "r²SCAN relaxation (8 atoms, 75 k-points, 4 steps): 6 s on 4 vCPUs (AMD EPYC 9R45).", "r²SCAN single point with band energies, 2 runs (8 atoms, 75 k-points): 4 s (bands at 16 k-points) and 11 s (bands at 62 k-points) on 4 vCPUs (AMD EPYC).", "The learned potential PET-MAD, first guess at the structure, which DFT may not use (8 atoms): 10 s on 4 vCPUs (AMD EPYC).", "r²SCAN single point, 5 runs (8 atoms): from 5 s to 12 s (both of those: 128 k-points) on 4 vCPUs (AMD EPYC), summing to 35 s.", "r²SCAN relaxation, 2 runs (8 atoms, 5 steps): 5 s (32 k-points) and 6 s (75 k-points) on 4 vCPUs (AMD EPYC).", "r²SCAN relaxation (128 atoms, 2×2×2 k-mesh, 5 steps): 83 s on 16 vCPUs (AMD EPYC).", "r²SCAN single point with band energies, 4 runs (8 atoms): from 3 s (16 k-points, bands at 3 k-points) to 5 s (75 k-points, bands at 38 k-points) on 4 vCPUs (AMD EPYC), summing to 15 s.", "r²SCAN single point with band energies (128 atoms, 1 k-point, bands at 6 k-points): 43 s on 16 vCPUs (AMD EPYC).", "The learned potential PET-MAD, relaxations of the shaken end members, with the choice of their supercell (128 atoms): 58 s on 4 vCPUs (AMD EPYC).", "HSE06 single point with band energies, 4 runs (8 atoms, bands at 3 k-points): from 8 s (75 k-points) to 25 s (5×5×5 k-mesh) on 16 vCPUs, summing to 59 s.", "icet and the learned potential PET-MAD, search for a special quasirandom structure, and its relaxation to start DFT from (128 atoms): 59 s on 4 vCPUs (Intel Xeon).", "r²SCAN+SOC single point with band energies, 2 runs (8 atoms, 16 k-points, bands at 3 k-points): 5 s each on 4 vCPUs (AMD EPYC).", "HSE06 single point with unfolded bands (128 atoms, 1 k-point, bands at 3 k-points): 49 min on 32 vCPUs (Intel Xeon).", "Together these used 27 vCPU-hours.", "Its runs, timed or not, include those on its pure end members."]}}